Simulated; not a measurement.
{"property": "binding energies and charge levels of a defect pair", "host": "germanium", "formula": "Ge", "space_group": "Fd-3m", "defect": "C on a site of Ge next to Sn on a site of Ge", "symbol": "C_Ge–Sn_Ge", "method": "The defects' values and the gaps are calculated by DFT, and not measured. The main ones are the hybrid HSE06's, with r²SCAN's beside them where those were obtained. The program is the DFT code, a plane-wave PAW code, at 420 eV, with one mean-value k-point in each supercell. In every functional the cell is held at r²SCAN's lattice, and the host's sites and the distances between them are r²SCAN's. At each charge r²SCAN relaxed many starts in the small cell (sites, bonds made or broken, spins and random moves), and the best of those in the main cell. HSE06 then relaxed the best few at the charges that might be stable, with further starts where a carrier might settle on one atom. In the main cell the lowest states' energies add r²SCAN's change from that k-point to a 2×2×2 mesh. Charged cells have Kumagai and Oba's correction (Phys. Rev. B 89, 195205), by our own code, with the static permittivity. Band edges are the perfect crystal's in the same functional, a hybrid's from a coarse mesh plus r²SCAN's change to a fine one, and they aren't shifted to the measured gap. As a check of the size, r²SCAN's lowest structures were relaxed again in the large cell. There is no spin–orbit coupling, dispersion term or vibrational energy. Each run's spin is collinear and fixed. Open shells with no net spin were tried only on dangling bonds in a covalent crystal, or where some moments had turned over by themselves. Holes on separate anions were mostly tried only with parallel spins, so their net spin is undecided.", "known_error": "Against 60 measured levels of pairs, most of them in Si and none a deep one in an oxide, this method's HSE06 missed by 0.09 eV on average and by at most 0.42, so close levels or spins may be in the wrong order, and 14 of the 60 came out metastable or at or beyond a band's edge. Against 18 measured binding energies HSE06 missed by 0.21 eV on average and by at most 0.74, nearly always binding too strongly. Other functionals' values weren't checked against measurements. Levels in wide-gap oxides and nitrides are probably less sure, since they move with the share of exact exchange. The large cell moved about 95% of r²SCAN's levels and bindings by 0.09 eV or less, though it tends to move a layered host's further. Searching 61 defects again, with three times the random moves, found a lower state in HSE06 for 5 of them, by 0.2 to 0.5 eV, and at 7 of 183 stable charges.", "definitions": "The two parts are nearest neighbours of their kinds of site, and an interstitial lies beside its partner or on an atom beside it. A binding energy is the separate parts' energy less the pair's, so it's positive where they attract. At a fixed charge the parts share it in the cheapest way that their counted states allow, which may leave a hole (h⁺) or an electron (e⁻) to the crystal. At a given Fermi level each has its own stable charge, and electrons come and go at that level. A neutral defect is the lowest of its neutral state and its charged ones with their carriers given to the crystal, at the band's edge or self-trapped. Each charge has the lowest sites, shape and spin that were found for it, so a level may join states on unlike sites. Levels are thermodynamic. Stable charges, structures and unlabelled values are HSE06's. A level at or just beyond an edge is of a localised state, and may lie inside the real gap, above all where HSE06's is too narrow. Another functional's values are for the same charges, from its own valence band, and may lie outside its own gap. They're left out where no such state was obtained in it, or its lowest isn't counted. A state isn't counted if a carrier has over 30% of its weight spread on the far half of the atoms, so shallow, hydrogen-like levels are missing, and such a donor or acceptor shows as charged across the gap. Nor is one in which the host breaks down at an extreme charge, by joining its anions with more holes than the parts bring or by further atoms leaving their sites, though most that have a milder charge's shape do count, as do most pairs with v_O at +2. Such states weren't searched in full. A state's energy is its cell's less the perfect cell's, with its electrons exchanged at the valence band's top and no reservoir for its atoms. Its nearest atoms are in Å from its middle. An atom's moment is the spin in its share of the cell, which can be a neighbour's dangling bond's. A small v is a vacancy.", "notes_with_values_in_HSE06_unless_they_name_another_method": [], "band_gap_eV": {"HSE06": 0.75, "r2SCAN": 0.35}, "binding_energies": {"at_fixed_charge": [{"reaction": "C_Ge(0) + Sn_Ge(0) → C_Ge–Sn_Ge(0)", "binding_eV": {"HSE06": 0.32, "r2SCAN": 0.33, "r2SCAN_in_the_large_cell": 0.32}}], "by_fermi_level_in_HSE06": [{"fermi_level": "the valence band's top", "reaction": "C_Ge(0) + Sn_Ge(0) → C_Ge–Sn_Ge(0)", "binding_eV": {"HSE06": 0.32}}, {"fermi_level": "mid-gap", "reaction": "C_Ge(0) + Sn_Ge(0) → C_Ge–Sn_Ge(0)", "binding_eV": {"HSE06": 0.32}}, {"fermi_level": "the conduction band's bottom", "reaction": "C_Ge(0) + Sn_Ge(0) → C_Ge–Sn_Ge(0)", "binding_eV": {"HSE06": 0.32}}], "between_neutral_defects_in_HSE06": {"binding_eV": {"HSE06": 0.32}, "with_their_carriers_in_the_crystal": []}, "further_apart_in_r2SCAN": {"charge": 0, "about": "Some pairings beyond nearest neighbours, on the nearest pair's kinds of site, each relaxed once at its spin, with no search. A negative energy means that it's bound more strongly.", "pairings": [{"sites_apart_Å": 4.01, "energy_above_the_nearest_pair_eV": {"r2SCAN": 0.27}}, {"sites_apart_Å": 4.71, "energy_above_the_nearest_pair_eV": {"r2SCAN": 0.37}}, {"sites_apart_Å": 5.68, "energy_above_the_nearest_pair_eV": {"r2SCAN": 0.33}}]}}, "stable_charges_in_HSE06": [0], "charge_transition_levels": [], "parts_alone": {"C_Ge": {"stable_charges_in_HSE06": [0], "charge_transition_levels": []}, "Sn_Ge": {"stable_charges_in_HSE06": [0], "charge_transition_levels": []}}, "states": [{"method": "HSE06, with r²SCAN's change to the finer mesh in its energy", "charge": 0, "stable_for_fermi_levels_eV": [0.0, 0.75], "net_spin_μB": 0, "structure": "One Sn lies 0.33 Å from a 4-fold site of Ge, with 1 C at 2.27 Å and 3 Ge at 2.63 Å. One C lies on a 4-fold site of Ge, with 3 Ge at 2.08 Å and 1 Sn at 2.27 Å. Those two atoms are 2.27 Å apart.", "energy_eV": {"HSE06": 2314.904}, "of_which_Kumagai_Oba_correction_eV": 0, "nearest_atoms": ["Sn 0.65 0.65 -0.65", "C -0.65 -0.65 0.65", "Ge -1.82 -1.82 -0.61", "Ge 0.61 -1.82 1.82", "Ge -1.82 0.61 1.82", "Ge 2.27 2.27 0.64", "Ge 2.27 -0.64 -2.27", "Ge -0.64 2.27 -2.27"]}], "search": {"charges_tried": [-2, -1, 0, 1, 2], "r2SCAN_relaxations_in_the_small_cell": 132, "r2SCAN_relaxations_in_the_main_cell": 5, "HSE06_relaxations": 1}, "host_crystal": {"lattice": "relaxed in r²SCAN", "primitive_cell_Å": ["0.0000 2.8377 -2.8377", "-2.8373 -2.8377 0.0000", "0.0000 2.8377 2.8377"], "atoms_Å": ["Ge -2.1280 0.7094 -2.1283", "Ge -0.7093 2.1283 2.1283"], "static_permittivity_in_r2SCAN_xx_yy_zz": [17.6, 17.6, 17.6], "supercells": {"small": {"atoms": 64, "nearest_image_Å": 11.3}, "main": {"atoms": 216, "nearest_image_Å": 17.0, "matrix": [[3, 6, 3], [3, 0, 3], [3, 0, -3]], "k_point": [0.23, -0.23, -0.25]}, "large": {"atoms": 440, "nearest_image_Å": 23.7}}}, "run_times": ["search of many r²SCAN relaxations, four at a time, in the small cell, 7 runs (64 atoms): 619 to 1,290 s each on 16 vCPUs (AMD EPYC).", "r²SCAN relaxation, in the main cell: 79 s on 32 vCPUs (AMD EPYC).", "r²SCAN relaxation, in the main cell, 8 runs: 7 to 10 s each on one H100.", "HSE06 band edges, in the primitive cell (2 atoms): 10 s on 32 vCPUs (AMD EPYC).", "r²SCAN band edges, in the primitive cell, 2 runs (2 atoms): 6 to 20 s each on 32 vCPUs (AMD EPYC).", "HSE06 relaxation, in the main cell, 2 runs: 16 to 19 s each on one H100.", "r²SCAN single point, in the main cell on 2×2×2 k-points: 239 s on 32 vCPUs (AMD EPYC).", "r²SCAN single point, in the main cell on 2×2×2 k-points, 5 runs: 11 to 12 s each on one H100.", "r²SCAN single point, in the main cell: 5 s on one H100.", "r²SCAN relaxation, in the large cell, 2 runs: 14 to 17 s each on one H100."]}